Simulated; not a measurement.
{"formula": "In2TiF6", "space_group": "C2/m", "property": "refractive index and optical absorption", "method": {"name": "r²SCAN+U+rVV10 by independent particles, moved to HSE06's gap, without excitons, local fields, phonons or spin–orbit coupling", "program": "dft", "known_error": "In our tests on 54 crystals with direct gaps over 1.2 eV, it missed the refractive index measured below the gap by 3% on average, while Abbe numbers were about a quarter too high, and absorption near the edge was often only half the measured."}, "notes": ["Local fields would lower the index and the absorption most for light polarised perpendicular to its layers. In our tests on four layered semiconductors, that index less the one within the layers was 0.2 to 0.6 too high, so a large birefringence may be half the real one, and a small one many times too small or of the wrong sign.", "The onsets share the error of HSE06's gap. We have no test on such crystals, and in our tests on other compounds of early transition metals HSE06 was usually wider than the measured gap, mostly an edge of absorption, by 0.4 to 1.0 eV.", "The remaining notes are on the crystal's structure and ground state.", "In our tests on five chlorides and bromides, the gap in r²SCAN with a U was up to 1.5 eV too narrow. We have tested no fluoride, whose gap may be several eV too narrow."], "values": {"refractive_index_at_long_wavelengths": 1.99, "electronic_permittivity": 3.97, "refractive_index_at_589_nm": 2.19, "refractive_index_at_589_nm_by_polarisation": {"along b": 2.0, "at 47° from c": 2.09, "at 26° from a": 2.45}, "birefringence_at_long_wavelengths": 0.248, "birefringence_at_589_nm": 0.443, "abbe_number": null, "onset_of_direct_absorption_at_1_per_μm_eV": 2.37, "onset_above_band_gap_eV": 0.28, "onset_of_direct_absorption_at_10_per_μm_eV": 2.61, "direct_absorption_at_589_nm_per_μm": 0, "efficiency_of_an_ideal_solar_cell_0.5_μm_thick_by_direct_absorption_percent": 12.5}, "structure": {"cell": {"a": 6.455, "b": 7.34, "c": 6.863, "beta": 110.77}, "sites": [["In", "4i", 0.3517, 0, 0.673], ["Ti", "2a", 0, 0, 0], ["F", "4i", 0.3006, 0, 0.018], ["F", "8j", 0.0617, 0.1777, 0.2073]], "relaxed_in": "r²SCAN+U+rVV10 (U = 1.4 eV on Ti)", "starting_structure": "a calculated one from the Alexandria database"}, "ground_state": {"method": "r²SCAN+U+rVV10", "program": "dft", "energy_above_hull_meV_per_atom": 29, "magnetic_order": "none"}, "notes_on_the_results": {"notes": ["Every transition is moved up by 0.67 eV, which makes the least direct gap 2.31 eV, as in HSE06. The band gap in HSE06 is 2.10 eV, and without phonons nothing is absorbed between the two.", "The transition across r²SCAN+U+rVV10's least direct gap, at Γ, is weak: its Kane energy 2|p|²/m is 0.41 eV, as a mean over polarisations. That is summed over the 2 transitions within about 0.03 eV of the lowest. The first transition at that point whose mean Kane energy is 1 eV or more lies 1.79 eV higher.", "Some polarisation reaches 1 per μm at 2.34 eV, and at 2.68 eV all of them do, a spread of 0.34 eV. The first polarisation lies at 38° from c and the last along b, 90° apart.", "Up to 9 eV, the mean ε₂, smoothed by 0.1 eV, has peaks of 1.8 at 3.1 eV, 6.2 at 4.2 eV, 2.9 at 5.9 eV and 5.4 at 7.0 eV.", "The mean index rises by 0.3120 from 656 to 486 nm, for an Abbe number of 3.8, which doesn't count, since the crystal absorbs at or near those wavelengths.", "Sunlight (AM1.5G) offers 12.6 mA/cm² above the band gap of 2.10 eV, of which a film 500 nm thick on a mirror, with no reflection at its front, absorbs 7.6 by direct transitions. With only the radiative loss of a perfect absorber with that gap, a film's efficiency would be 12.5%.", "The remaining notes are on the crystal's structure and ground state.", "An estimate puts this formula's other structure higher. It rests on a stored DFT result in the DFT code's r²SCAN+U, shifted by a fit to the scale of the DFT code's r²SCAN+U+rVV10. Only the shift depends on a structure that a learned potential relaxed."]}, "run_times": {"this_property": ["HSE06 single point with band energies (9 atoms, 147 k-points, bands at 7 k-points): 23 s on 16 vCPUs (AMD EPYC).", "r²SCAN+U+rVV10 single point with independent-particle optics (9 atoms, 256 k-points, 128-point k-mesh for the optics, 77 bands, k·p interpolation between the k-points): 46 s on 4 vCPUs (AMD EPYC).", "r²SCAN+U+rVV10 single point with independent-particle optics (9 atoms, 256 k-points, 1 k-point for the optics, 20 empty bands): 29 s on 4 vCPUs (AMD EPYC).", "Together these used 11 vCPU-minutes."]}}